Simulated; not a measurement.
{"formula": "Ca2MgRh2In3", "space_group": "Cm", "property": "plasma frequency and Fermi velocity", "method": {"name": "r²SCAN", "program": "The DFT code and BoltzTraP2 26.3.1", "known_error": "In our tests on 28 metals, its plasma frequencies missed the measured ones by 13% in the median and were mostly too high, most of all in the magnets Fe and FeSn, at 1.7 and 2.6 times the measured."}, "notes": ["BoltzTraP2 interpolated the bands from 357 irreducible k-points. The sums over the Fermi surface are at 300 K, without spin–orbit coupling. The plasma frequency is Drude's, unscreened. All electrons are taken to have one mean free path λ, which isn't calculated. Correlations that make electrons heavier are left out."], "structure": {"cell": {"a": 10.409, "b": 4.272, "c": 7.973, "beta": 90.45}, "sites": [["Ca", "2a", 0, 0, 0], ["Ca", "2a", 0.1243, 0, 0.5038], ["Mg", "2a", 0.4049, 0, 0.3088], ["Rh", "2a", 0.2814, 0, 0.9997], ["Rh", "2a", 0.8423, 0, 0.5055], ["In", "2a", 0.4156, 0, 0.6969], ["In", "2a", 0.7133, 0, 0.2027], ["In", "2a", 0.7109, 0, 0.8069]], "relaxed_in": "r²SCAN", "starting_structure": "a calculated one from the Open Quantum Materials Database"}, "values": {"plasma_frequency_eV": 3.97, "rms_fermi_velocity_1e5_m_per_s": 5.37, "resistivity_times_mean_free_path_1e-16_ohm_m2": 18.4, "lowest_plasma_frequency_eV": 2.02, "highest_plasma_frequency_eV": 4.75, "resistivity_times_mean_free_path_along_best_axis_1e-16_ohm_m2": 11.3, "resistivity_times_mean_free_path_along_worst_axis_1e-16_ohm_m2": 59.4}, "ground_state": {"method": "r²SCAN", "program": "dft", "energy_above_hull_meV_per_atom": 12, "magnetic_order": "none"}, "notes_on_the_results": {"notes": ["The plasma frequency is 4.75 eV along b, 4.55 at 3° from the normal to the ab plane and 2.02 at 3° from a, with a root mean square of 3.97. On their own k-mesh, these sums have 0.46 states per eV and atom at the Fermi level.", "The resistivity times λ is 11.3 × 10⁻¹⁶ Ω m² along b, 17.3 at 2° from the normal to the ab plane and 59.4 at 2° from a, with a harmonic mean of 18.4."]}, "run_times": {"this_property": ["r²SCAN single point with band energies, 3 runs (8 atoms, 240 k-points): from 17 s (bands at 124 k-points) to 22 s (bands at 320 k-points) on 16 vCPUs (AMD EPYC), summing to 59 s.", "BoltzTraP2, band interpolation and Boltzmann transport, 2 runs (8 atoms, 5 bands): 5 s (124 irreducible k-points) and 6 s (357 irreducible k-points) on 4 vCPUs (AMD EPYC).", "Together these used 16 vCPU-minutes."]}}